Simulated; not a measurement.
{"material": "amorphous HfO₂ on monolayer MoSe₂", "family": "amorphous insulators on monolayer channels", "design": {"channel": "MoSe2", "host": "Hf", "guest": null, "share": 0.3, "nitrogen": 0}, "what": "one periodic stack of amorphous HfO₂ and monolayer MoSe₂, with two interfaces", "formula": "Hf39Mo12H8O82Se24", "method": "A stack is periodic, with one perfect trigonal prismatic sheet of 12 formula units between the two faces of a film of the insulator. The film was melted and quenched alone by the learned potential PET-MAD, with every mass set to 25 u, and four hydrogens on each face, which extra anions balance (two H₂O in an oxide). Restraints kept it within 21 Å, the anions apart, and each hydrogen on an anion near its face. That potential, with D3's dispersion, laid the sheet on the film and set the stack's height. Then r²SCAN+rVV10 relaxed its atoms for up to about eight steps at Γ, and r²SCAN at one other k-point lined up the sheet and the film's middle by the potentials at their atoms. The insulator's edges are medians over 6 cells of the glass alone, which PET-MAD quenched and r²SCAN relaxed. They are from PBE0 with 1/ε∞ of exact exchange, in one snapshot of PET-MAD's zero-point and 300 K vibrations. The sheet is cut from the 2H crystal, as r²SCAN+rVV10 relaxes that. Its edges are the free sheet's in HSE06, each moved as spin–orbit coupling moves r²SCAN's. The code is our DFT code, but for the crystal, the spin–orbit shifts and the glass's ε∞, which are VASP's.", "check_against_measurements": {"summary": "This method failed its check, against 20 barriers for holes by photoemission on MoS₂ and WS₂ of one or more layers. A change of insulator was 1.31 eV off (root mean square), where 0.5 was allowed and predicting no change gives 1.28. The values were 1.0 eV off, and the worst, one each of TiO₂ and ZnO, 2.5 eV. Three changes of channel on silica were 0.95 eV off, against 0.57. Six conduction edges by internal photoemission were from 0.4 eV too low to 1.4 eV too high. These figures are from before hydrogen was tethered to the anions in the melt. The channel's gap, which the barrier for electrons subtracts, is unchecked, as are the density, the permittivity and the bonds.", "properties": {}}, "caveats": ["The barriers rest on the dipoles of the film's faces, which the potential and the assumed amount of hydrogen set, and the standard errors leave that out. The potential feels no long-range field, and nothing keeps a film unpolarised. So a stack's barriers are for the film's middle, between faces whose own can differ by 2 eV. An insulator that is grown on a sheet may meet it quite differently, and its screening of the sheet's gap isn't included.", "A stack has a gap if r²SCAN gives it over 0.3 eV at its one k-point. The others are averaged in, and the mean is unsound if they are the majority.", "By our own rule, a cell is partly crystallised if its cations' strongest Bragg peak is over half a perfect crystal's. Glassy ones have 0.15 to 0.4 of it, and some lie between.", "The hybrid's gaps of these glasses can miss those of real films by about 2 eV either way. Silica's is 9.9 eV against a measured 8.9 (Afanas'ev and Stesmans, 2000).", "The quick quench leaves defects in some films, such as molecules of water, or silicon with under four anions."], "this_stack": {"electron_barrier_ev": 2.222, "hole_barrier_ev": 2.212, "r2scan_gap_at_one_k_point_ev": 1.997}, "mean_of_all_stacks": {"electron_barrier_ev": 1.911, "hole_barrier_ev": 2.522, "percent_with_a_gap": 100.0}, "partly_crystallised": false, "strongest_bragg_peak_of_the_cations": 0.43, "closest_pair_across_without_hydrogen": {"atoms": "Se–O", "angstrom": 3.04}, "hydrogens_on_no_anion": 0, "quench_ps": 14.4, "structure_from_learned_potential": {"lattice_angstrom": [[11.46, 0.0, 0.0], [-5.73, 9.924, 0.0], [0.0, 0.0, 22.096]], "sites_fractional": [["Mo", 0.1411, 0.6357, 0.0768], ["Se", 0.8069, 0.3022, 0.0031], ["Se", 0.8073, 0.3022, 0.1522], ["Mo", 0.3066, 0.9679, 0.0756], ["Se", 0.9739, 0.6356, 0.0019], ["Se", 0.9736, 0.6364, 0.1511], ["Mo", 0.141, 0.1355, 0.077], ["Se", 0.8068, 0.8025, 0.0025], ["Se", 0.8084, 0.8024, 0.1528], ["Mo", 0.3079, 0.4687, 0.0772], ["Se", 0.9732, 0.1348, 0.0028], ["Se", 0.9749, 0.1367, 0.152], ["Mo", 0.4728, 0.8002, 0.0787], ["Se", 0.1414, 0.469, 0.0019], ["Se", 0.1413, 0.4693, 0.1517], ["Mo", 0.4742, 0.3017, 0.0765], ["Se", 0.1401, 0.9693, 0.0013], ["Se", 0.1414, 0.9694, 0.1513], ["Mo", 0.6418, 0.6354, 0.078], ["Se", 0.3075, 0.3022, 0.0019], ["Se", 0.3078, 0.3017, 0.152], ["Mo", 0.8068, 0.968, 0.0783], ["Se", 0.476, 0.6354, 0.0036], ["Se", 0.4738, 0.6338, 0.1529], ["Mo", 0.64, 0.1343, 0.0777], ["Se", 0.308, 0.8004, 0.0019], ["Se", 0.3061, 0.8032, 0.1515], ["Mo", 0.807, 0.469, 0.0772], ["Se", 0.4758, 0.1354, 0.0012], ["Se", 0.4712, 0.1331, 0.1506], ["Mo", 0.9743, 0.8032, 0.0768], ["Se", 0.6415, 0.4697, 0.0021], ["Se", 0.6395, 0.4667, 0.1519], ["Mo", 0.9746, 0.3028, 0.0771], ["Se", 0.6379, 0.9651, 0.005], ["Se", 0.6401, 0.9685, 0.1538], ["O", 0.4921, 0.2953, 0.6264], ["O", 0.0692, 0.6835, 0.3882], ["O", 0.8621, 0.4028, 0.3291], ["Hf", 0.6796, 0.3795, 0.3275], ["O", 0.7325, 0.0312, 0.5013], ["O", 0.9583, 0.2942, 0.6711], ["Hf", 0.9735, 0.4762, 0.4012], ["Hf", 0.3469, 0.5886, 0.4458], ["Hf", 0.8388, 0.0033, 0.578], ["O", 0.5317, 0.9615, 0.6075], ["O", 0.553, 0.4431, 0.357], ["Hf", 0.4358, 0.5579, 0.7966], ["O", 0.5466, 0.6735, 0.3091], ["O", 0.3821, 0.1866, 0.5019], ["O", 0.1096, 0.9588, 0.4442], ["Hf", 0.1207, 0.6089, 0.548], ["O", 0.9346, 0.9462, 0.7559], ["Hf", 0.0478, 0.8537, 0.7675], ["Hf", 0.4149, 0.08, 0.3349], ["Hf", 0.2706, 0.8268, 0.6602], ["O", 0.4364, 0.6231, 0.5339], ["O", 0.8296, 0.6576, 0.532], ["O", 0.7541, 0.578, 0.2912], ["O", 0.7924, 0.8072, 0.4609], ["Hf", 0.1092, 0.3218, 0.6111], ["O", 0.1901, 0.019, 0.8034], ["O", 0.4442, 0.4093, 0.7442], ["O", 0.1967, 0.209, 0.5597], ["O", 0.3247, 0.3792, 0.8452], ["O", 0.7688, 0.0265, 0.6546], ["Hf", 0.6522, 0.1436, 0.4601], ["O", 0.4075, 0.0109, 0.6959], ["O", 0.5634, 0.2267, 0.4], ["O", 0.7705, 0.105, 0.8958], ["O", 0.9241, 0.4336, 0.5784], ["O", 0.968, 0.1913, 0.5418], ["O", 0.6742, 0.0432, 0.3882], ["Hf", 0.5356, 0.8365, 0.3526], ["Hf", 0.1049, 0.2779, 0.474], ["O", 0.3369, 0.9406, 0.407], ["O", 0.5394, 0.6429, 0.7098], ["O", 0.4405, 0.9182, 0.3065], ["Hf", 0.5067, 0.1251, 0.599], ["O", 0.7128, 0.9428, 0.7562], ["O", 0.3148, 0.407, 0.6274], ["Hf", 0.4457, 0.3236, 0.4259], ["Hf", 0.8755, 0.5268, 0.7962], ["Hf", 0.6363, 0.6533, 0.5155], ["O", 0.9287, 0.8155, 0.3646], ["O", 0.7903, 0.5689, 0.4166], ["O", 0.1549, 0.4419, 0.5352], ["O", 0.655, 0.2475, 0.5412], ["Hf", 0.9162, 0.7221, 0.6169], ["O", 0.5764, 0.065, 0.7837], ["O", 0.3183, 0.7263, 0.5938], ["O", 0.6594, 0.1878, 0.6641], ["O", 0.0778, 0.6877, 0.6223], ["O", 0.1877, 0.5082, 0.6604], ["O", 0.4322, 0.1995, 0.8088], ["O", 0.112, 0.2583, 0.7567], ["O", 0.9956, 0.1178, 0.4178], ["O", 0.0506, 0.5087, 0.8214], ["O", 0.8171, 0.3286, 0.4521], ["O", 0.9735, 0.5648, 0.4833], ["O", 0.1202, 0.7958, 0.5157], ["O", 0.8751, 0.2382, 0.7755], ["Hf", 0.4077, 0.35, 0.5632], ["O", 0.2753, 0.5731, 0.7676], ["O", 0.3118, 0.3781, 0.4608], ["O", 0.2521, 0.1499, 0.6926], ["O", 0.5537, 0.5489, 0.6006], ["O", 0.8577, 0.6967, 0.7885], ["O", 0.2899, 0.9912, 0.5918], ["O", 0.1192, 0.4285, 0.4177], ["O", 0.3083, 0.1685, 0.3723], ["O", 0.0167, 0.1166, 0.6461], ["Hf", 0.3959, 0.6108, 0.6388], ["O", 0.6564, 0.8198, 0.5649], ["O", 0.0589, 0.7271, 0.8448], ["Hf", 0.2303, 0.6931, 0.8251], ["Hf", 0.4873, 0.8364, 0.5321], ["Hf", 0.9147, 0.1064, 0.7253], ["O", 0.0741, 0.8727, 0.6762], ["Hf", 0.7834, 0.4489, 0.522], ["Hf", 0.6039, 0.4857, 0.6795], ["Hf", 0.7308, 0.1974, 0.8322], ["O", 0.3642, 0.6445, 0.8689], ["O", 0.5449, 0.6045, 0.4319], ["Hf", 0.8017, 0.9767, 0.4249], ["Hf", 0.2751, 0.9742, 0.4872], ["O", 0.0446, 0.0839, 0.2909], ["Hf", 0.7334, 0.7763, 0.7549], ["O", 0.2019, 0.7923, 0.7496], ["O", 0.7267, 0.8612, 0.3519], ["O", 0.1515, 0.6489, 0.271], ["O", 0.721, 0.4351, 0.7307], ["O", 0.2788, 0.698, 0.4849], ["Hf", 0.3761, 0.0152, 0.7896], ["Hf", 0.2351, 0.7745, 0.3373], ["O", 0.5249, 0.8112, 0.4436], ["Hf", 0.0832, 0.4236, 0.7442], ["Hf", 0.9629, 0.7458, 0.4507], ["Hf", 0.0972, 0.0005, 0.3539], ["Hf", 0.2874, 0.2298, 0.7745], ["Hf", 0.5879, 0.9822, 0.6991], ["O", 0.7659, 0.3788, 0.8517], ["O", 0.7758, 0.6946, 0.6781], ["Hf", 0.1482, 0.0499, 0.6239], ["O", 0.5518, 0.2246, 0.2808], ["O", 0.4243, 0.7902, 0.6952], ["O", 0.9497, 0.9053, 0.583], ["O", 0.3465, 0.8812, 0.8529], ["O", 0.6179, 0.6829, 0.8247], ["Hf", 0.8234, 0.3741, 0.6602], ["Hf", 0.704, 0.6659, 0.3663], ["O", 0.5773, 0.4369, 0.5028], ["O", 0.2145, 0.943, 0.3077], ["O", 0.3383, 0.6773, 0.3646], ["O", 0.4737, 0.0085, 0.5075], ["O", 0.7612, 0.4949, 0.6168], ["O", 0.9632, 0.5061, 0.7192], ["H", 0.8487, 0.6281, 0.2813], ["H", 0.4659, 0.5919, 0.2982], ["H", 0.001, 0.1363, 0.2895], ["H", 0.0839, 0.6251, 0.2404], ["H", 0.4261, 0.7033, 0.8992], ["H", 0.0395, 0.7458, 0.885], ["H", 0.7527, 0.0141, 0.8924], ["H", 0.2735, 0.3768, 0.8801]]}, "structure_after_r2scan": {"lattice_angstrom": [[11.46, 0.0, 0.0], [-5.73, 9.924, 0.0], [0.0, 0.0, 22.096]], "sites_fractional": [["Mo", 0.0706, 0.5694, 0.0816], ["Se", 0.736, 0.2379, 0.0071], ["Se", 0.7363, 0.2353, 0.1571], ["Mo", 0.2364, 0.9026, 0.081], ["Se", 0.903, 0.5691, 0.0067], ["Se", 0.9044, 0.5703, 0.1567], ["Mo", 0.0705, 0.0694, 0.0822], ["Se", 0.7365, 0.7358, 0.0062], ["Se", 0.7373, 0.7373, 0.1569], ["Mo", 0.2363, 0.4022, 0.0822], ["Se", 0.9051, 0.0697, 0.0069], ["Se", 0.9028, 0.0693, 0.1568], ["Mo", 0.4031, 0.7359, 0.0817], ["Se", 0.0701, 0.4025, 0.0064], ["Se", 0.0693, 0.4023, 0.1572], ["Mo", 0.4038, 0.2362, 0.0819], ["Se", 0.0697, 0.9028, 0.0061], ["Se", 0.0703, 0.9026, 0.1571], ["Mo", 0.5705, 0.5697, 0.082], ["Se", 0.237, 0.236, 0.0068], ["Se", 0.2372, 0.2358, 0.1575], ["Mo", 0.7367, 0.9028, 0.0813], ["Se", 0.4033, 0.5681, 0.0072], ["Se", 0.4032, 0.5695, 0.1572], ["Mo", 0.5694, 0.0693, 0.0815], ["Se", 0.2363, 0.7353, 0.0058], ["Se", 0.2369, 0.737, 0.157], ["Mo", 0.736, 0.4031, 0.0823], ["Se", 0.4035, 0.0701, 0.0059], ["Se", 0.402, 0.068, 0.1566], ["Mo", 0.9035, 0.7367, 0.0815], ["Se", 0.5703, 0.4031, 0.0064], ["Se", 0.5695, 0.4036, 0.1573], ["Mo", 0.9029, 0.2361, 0.0814], ["Se", 0.5696, 0.9024, 0.0062], ["Se", 0.5704, 0.9029, 0.1568], ["O", 0.5143, 0.3169, 0.6248], ["O", 0.0892, 0.7214, 0.3919], ["O", 0.86, 0.403, 0.3295], ["Hf", 0.6839, 0.3858, 0.3207], ["O", 0.7535, 0.0569, 0.499], ["O", 0.9815, 0.3148, 0.6698], ["Hf", 0.9934, 0.5078, 0.3929], ["Hf", 0.3704, 0.6116, 0.4449], ["Hf", 0.8609, 0.0208, 0.5737], ["O", 0.5516, 0.9839, 0.6049], ["O", 0.5713, 0.4603, 0.3562], ["Hf", 0.46, 0.5795, 0.7952], ["O", 0.5658, 0.6936, 0.3056], ["O", 0.4027, 0.2067, 0.4995], ["O", 0.1322, 0.984, 0.4442], ["Hf", 0.1394, 0.6265, 0.545], ["O", 0.9589, 0.9651, 0.7526], ["Hf", 0.0724, 0.8735, 0.7665], ["Hf", 0.4253, 0.091, 0.3311], ["Hf", 0.2911, 0.8463, 0.6585], ["O", 0.4579, 0.643, 0.5314], ["O", 0.8491, 0.6777, 0.5324], ["O", 0.7678, 0.5895, 0.2877], ["O", 0.8252, 0.8534, 0.4725], ["Hf", 0.1336, 0.3422, 0.6094], ["O", 0.2132, 0.04, 0.8016], ["O", 0.4677, 0.4297, 0.743], ["O", 0.2229, 0.2311, 0.5598], ["O", 0.3467, 0.4, 0.844], ["O", 0.7925, 0.0485, 0.6501], ["Hf", 0.6734, 0.1668, 0.4571], ["O", 0.429, 0.0309, 0.6934], ["O", 0.575, 0.2384, 0.3944], ["O", 0.7651, 0.1, 0.8954], ["O", 0.9448, 0.4517, 0.575], ["O", 0.9924, 0.2095, 0.5385], ["O", 0.6909, 0.0615, 0.3856], ["Hf", 0.5551, 0.8566, 0.3515], ["Hf", 0.1235, 0.3023, 0.4696], ["O", 0.3498, 0.951, 0.4051], ["O", 0.5621, 0.663, 0.7085], ["O", 0.4505, 0.9299, 0.3041], ["Hf", 0.5281, 0.1471, 0.5966], ["O", 0.7369, 0.9628, 0.7518], ["O", 0.3398, 0.4307, 0.6256], ["Hf", 0.4607, 0.3368, 0.4236], ["Hf", 0.8968, 0.5434, 0.7963], ["Hf", 0.6608, 0.6782, 0.5144], ["O", 0.942, 0.8408, 0.3675], ["O", 0.8093, 0.6012, 0.4185], ["O", 0.1789, 0.4628, 0.5335], ["O", 0.6733, 0.2688, 0.5381], ["Hf", 0.9399, 0.7407, 0.6164], ["O", 0.6002, 0.0859, 0.78], ["O", 0.3386, 0.7462, 0.5917], ["O", 0.6827, 0.2096, 0.6611], ["O", 0.0981, 0.702, 0.6212], ["O", 0.2116, 0.528, 0.6596], ["O", 0.4564, 0.2197, 0.8065], ["O", 0.1359, 0.2787, 0.7543], ["O", 0.0187, 0.1396, 0.4139], ["O", 0.0746, 0.5301, 0.8204], ["O", 0.8311, 0.3539, 0.448], ["O", 0.9938, 0.5863, 0.4804], ["O", 0.1383, 0.8177, 0.5171], ["O", 0.8992, 0.2529, 0.7763], ["Hf", 0.4316, 0.3727, 0.5616], ["O", 0.2992, 0.5947, 0.767], ["O", 0.3303, 0.3998, 0.4545], ["O", 0.2753, 0.17, 0.6914], ["O", 0.5785, 0.5718, 0.5989], ["O", 0.8823, 0.7157, 0.7865], ["O", 0.312, 0.0128, 0.5893], ["O", 0.1275, 0.4485, 0.4163], ["O", 0.3225, 0.1835, 0.3693], ["O", 0.0404, 0.138, 0.6437], ["Hf", 0.4205, 0.6339, 0.6369], ["O", 0.6703, 0.8405, 0.5658], ["O", 0.0837, 0.749, 0.8453], ["Hf", 0.2548, 0.7148, 0.825], ["Hf", 0.5073, 0.8586, 0.5306], ["Hf", 0.9369, 0.1251, 0.7223], ["O", 0.1029, 0.892, 0.6751], ["Hf", 0.8041, 0.4692, 0.5186], ["Hf", 0.6271, 0.5047, 0.6779], ["Hf", 0.7517, 0.2103, 0.8313], ["O", 0.3939, 0.6705, 0.8676], ["O", 0.5746, 0.6358, 0.43], ["Hf", 0.8236, 0.0004, 0.4232], ["Hf", 0.2941, 0.9927, 0.4863], ["O", 0.0626, 0.0997, 0.2883], ["Hf", 0.7576, 0.7961, 0.753], ["O", 0.2273, 0.8135, 0.7491], ["O", 0.7437, 0.8769, 0.3534], ["O", 0.1129, 0.6008, 0.3059], ["O", 0.7431, 0.4543, 0.7294], ["O", 0.2974, 0.7182, 0.4823], ["Hf", 0.3997, 0.0353, 0.7874], ["Hf", 0.2494, 0.7901, 0.3396], ["O", 0.5441, 0.8327, 0.4428], ["Hf", 0.1073, 0.4436, 0.7434], ["Hf", 0.9817, 0.7737, 0.4531], ["Hf", 0.1135, 0.0207, 0.3536], ["Hf", 0.3111, 0.2509, 0.7733], ["Hf", 0.6117, 0.0038, 0.6956], ["O", 0.7891, 0.3927, 0.8506], ["O", 0.7985, 0.7129, 0.6769], ["Hf", 0.1712, 0.0708, 0.6228], ["O", 0.5543, 0.232, 0.2742], ["O", 0.448, 0.8116, 0.6926], ["O", 0.972, 0.9236, 0.5844], ["O", 0.3717, 0.9032, 0.8516], ["O", 0.6426, 0.7049, 0.823], ["Hf", 0.8475, 0.3946, 0.6583], ["Hf", 0.7217, 0.682, 0.3618], ["O", 0.5958, 0.4584, 0.4997], ["O", 0.2249, 0.9517, 0.3067], ["O", 0.3608, 0.6976, 0.3637], ["O", 0.4933, 0.0297, 0.504], ["O", 0.7833, 0.5135, 0.6156], ["O", 0.9841, 0.523, 0.7192], ["H", 0.8599, 0.6369, 0.2735], ["H", 0.485, 0.6117, 0.295], ["H", 0.0134, 0.145, 0.2798], ["H", 0.0918, 0.536, 0.274], ["H", 0.4583, 0.7341, 0.8959], ["H", 0.0702, 0.7776, 0.8845], ["H", 0.7441, 0.0082, 0.8897], ["H", 0.2911, 0.3979, 0.8771]]}, "definitions": "The barrier for holes is the channel's valence edge less the insulator's, and that for electrons is the insulator's conduction edge less the channel's. By our own rule, the glass's valence edge passes over one filled level for every 20 anions, which in oxides usually puts it 0.2 to 0.7 eV under the highest, and with nitrogen can put it further. Its conduction edge passes over up to as many empty levels that are spread over fewer than ten atoms.", "run_times": ["r²SCAN and HSE06 on the channel in our DFT code, 2 runs (3 to 12 atoms): 10 to 58 s each on 16 vCPUs (AMD EPYC).", "melt, quench and vibrations of the glass with PET-MAD, 6 runs (99 atoms): 858 to 1,550 s each on 4 vCPUs (AMD EPYC, Intel Xeon).", "r²SCAN relaxation of the glass in our DFT code, 6 runs (99 atoms): 121 to 575 s each on 16 vCPUs (AMD EPYC, Intel Xeon).", "levels of the glass in our DFT code, once with HSE06 and twice with dielectric-dependent PBE0, 6 runs (99 atoms): 457 to 883 s each on 16 vCPUs (AMD EPYC, Intel Xeon).", "melt and quench of the film with PET-MAD, 16 runs (129 atoms): 1,407 to 2,046 s each on 4 vCPUs (AMD EPYC, Intel Xeon).", "relaxation of the sheet on the film with PET-MAD and D3, 16 runs (165 atoms): 597 to 823 s each on 4 vCPUs (AMD EPYC).", "r²SCAN+rVV10 relaxation of the stack in our DFT code, 16 runs (165 atoms): 107 to 408 s each on 16 vCPUs (AMD EPYC, Intel Xeon)."]}